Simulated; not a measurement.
{"subject": "A step of wet etching: the Si–O bond of Si(OSiH₃)₂(SiH₃)–OSiH₃, attacked in water by HF, with 3 further water molecules", "context": "The cluster is a free molecule that stands for one site of silicon's native oxide, with no lattice to hold it. The etchant is met in dilute HF. Clusters and etchants are crossed systematically, so this needn't be a workable etch, and one step's rate isn't a film's etch rate.", "cluster_smiles": "[SiH3]O[Si:1]([SiH3])(O[SiH3])[O:2][SiH3]", "etchant_smiles": "[FH:3]", "numbered_atoms": "1 is the centre, 2 leaves it, and 3 or an atom like it attacks. Protons on N, O, S and halogens are free to move, so the names are of the starting forms.", "total_charge": 0, "method": {"search": "A learned potential (OrbMol-v2), with a correction for the solvent that we fitted to DFT, searched at random for the complexes, intermediates and saddles, with protons passing directly or by way of the other molecules. It kept only paths on which the named etchant breaks the named bond, though a water may bind the centre too, and which leave the cluster's other bonds whole. So an attack by another of the molecules, on another bond or on a capping group may be faster. Most of that search ran on a quicker network that we taught to copy the potential, which then refined the lowest. All structures are closed shells, so no path by way of radicals, or of the solid's own electrons and holes, was searched.", "structures_and_vibrations": "B3LYP-D4 in PySCF, in a C-PCM continuum of water with SMD's radii (but at least 2 Å for metals), then converged the lowest candidates, followed each saddle downhill to both its ends by relaxations in short steps, and gave the vibrations, by differences of its forces. Its basis is def2-SVP on H to F, and def2-TZVP on heavier atoms without the main groups' f functions, with diffuse functions on N, chalcogens and halogens. Every structure, vibration and energy here is from DFT or beyond. ", "energies": "Final energies are single points by PySCF, in the def2-TZVPD basis with density fitting, in SMD's continuum of water at 25 °C, with SMD18's radii for Br and I and at least 2 Å for each metal. Elements past Kr have def2's scalar-relativistic core potentials, and there is no other relativity, no spin–orbit coupling and no counterpoise correction. The second continuum is C-PCM, with 1.2 times the van der Waals radii (1.32 Å for H, and at least 2.4 Å for metals) and no surface tensions. The values in a vacuum are on the same structures. There most ions with two or more negative charges don't bind their last electrons, which only the basis holds in. CCSD(T) is a composite estimate of its basis limit in a vacuum, with ωB97M-V's solvation energy added: Hartree–Fock in quadruple zeta, MP2's correlation extrapolated from triple and quadruple zeta (both by PySCF), and Psi4's DLPNO-CCSD(T) less its local MP2 in triple zeta, with its normal cut-offs, but for a tight one on pairs and looser ones on triples. The bases are jun-cc-pV(n+d)Z for H, B to F and Al to Cl, cc-pwCVnZ for the d block, and aug-cc-pwCVnZ less its highest diffuse shell for the heavier p block, with core potentials from Cu on. The d block's outer cores and the heavier p block's d shells are correlated, and other cores are frozen. On 14 small reactions of ours, the local approximation was 0.014 eV (0.6% of their mean size) from canonical CCSD(T) on average, and at most 0.04 eV (3%), and bound every complex a little too weakly.", "charges_and_bond_orders": "Charges, Wiberg's bond orders (both in intrinsic atomic orbitals) and frontier levels are ωB97M-V's in SMD. Atoms are numbered by their lines in that point's own structure, and angles are in degrees.", "free_energies": "A free energy adds to each method's energy the zero-point and thermal terms of a rigid rotor and harmonic oscillator, with Grimme's free-rotor entropy for soft modes, at 1 mol/L. Each state is the lowest arrangement that was found for it, with no symmetry number or entropy of conformers, so values are for one bond. Changes of conformer and of hydrogen bonds, the moves of protons away from an intermediate's centre or within the reactants' and products' complexes, and a metal's uptake of water are all taken to be fast.", "barriers_and_rates": "The barrier is the largest rise in free energy along the path, from the separate reactants, their complex, or any intermediate that is reached before that rise's top. B3LYP-D4, with estimated thermal terms, judges which minima off the path are so reached. But where such a minimum seemed deep enough to raise the barrier, and its way in lay within about 30 kJ/mol of that top, ωB97M-V at 25 °C settles it for all methods. Every method's barrier is along the path that is lowest by ωB97M-V, which needn't be its own lowest. Rates are Eyring's, with no tunnelling or recrossing. The continuum is that of pure water at 25 °C at every temperature, which is a rough stand-in for a hot or concentrated bath, and its own entropy is counted in the energy. Bringing molecules together costs a gas's entropy here, so a barrier from the separate reactants probably grows too fast with temperature, by roughly 15 kJ/mol in 100 K, and these rates give no reliable activation energy."}, "known_errors": "These calculations missed their check against measurements, in every method. On 31 measured rates of molecules in water, ωB97M-V's barriers are 13 kJ/mol (17%) off on average, which is over a hundredfold in rate. It orders 49 of 53 clearly different pairs of molecules' rates rightly, but its differences are about as far off as the measured ones are large. Against 19 etch rates of Si, Ge and their compounds, each taken as one site's barrier, it's 27 kJ/mol (30%) off, and orders only 16 of 21 clear pairs rightly, so it doesn't predict selectivities. Its 22 activation energies are 30 kJ/mol (51%) too low on average. No molecule tested an oxidation, fluoride's attack on Si, or any bond of Si or Ge but Si–O, and nothing tested HfO₂, ZrO₂, a low-k film or any III–V compound but AlN. For Si–O bonds, ωB97M-V's barriers are 13 kJ/mol (19%) too high on average for four methylsiloxanes with H₃O⁺ and OH⁻, but 30 (30%) too low against six etch rates of silica. In our own tests, three new searches in place of the one, with an earlier and less thorough way of following them up, moved 102 barriers by 4 kJ/mol (6%) on average, 13 of them by over 10, and by at most 26. Converging and vibrating the structures again in a triple-zeta basis on every atom moved 21 smaller cases' barriers by 1.2 kJ/mol (1.4%) on average, and by at most 4. The forces leave out the grid's response. Adding it, on a finer grid, moved 34 structures' free energies by 0.3 kJ/mol on average (0.4% of a typical barrier), and by at most 3.", "separate_reactants": {"about": "The zero of every level is the cluster alone at 1 mol/L, and the etchant together with its waters at 1 mol/L, each in the continuum.", "cluster": {"centre": "Si3", "centre's_charge": 1.52, "centre's_neighbours": [{"atoms": "Si3–O7", "group": "O(Si), which leaves", "length_ang": 1.635, "bond_order": 0.73, "charge": -1.01, "hydrogen_bonds_accepted": 0}, {"atoms": "Si3–O2", "group": "O(Si)", "length_ang": 1.635, "bond_order": 0.73, "charge": -1.01, "hydrogen_bonds_accepted": 0, "angle_from_the_leaving_atom": 109}, {"atoms": "Si3–Si4", "group": "SiH₃", "length_ang": 2.328, "bond_order": 0.92, "charge": 0.35, "angle_from_the_leaving_atom": 110}, {"atoms": "Si3–O5", "group": "O(Si)", "length_ang": 1.635, "bond_order": 0.73, "charge": -1.01, "hydrogen_bonds_accepted": 0, "angle_from_the_leaving_atom": 109}], "highest_filled_eV": -10.285, "lowest_empty_eV": 0.799, "imaginary_modes_counted_as_real_per_cm": ["11i"]}, "etchant_with_its_waters": {"molecules": "HF + 3 H₂O", "highest_filled_eV": -11.694}}, "mechanism": "associative: the centre takes a new group, and the bond breaks afterwards", "lowest_path_found": [{"point": "the reactants' complex", "molecules": "Si₅H₁₂O₃ + HF + 3 H₂O", "free_energy_at_25_C_kJ_per_mol": {"ωB97M-V": 38.3, "PBE0-D3(BJ)": 35.7, "r²SCAN-D4": 37.8, "LC-ωPBE-D3(BJ)": 35.1, "ωB97M-V in C-PCM": 40.7}, "energy_without_thermal_terms_by_ωB97M-V_kJ_per_mol": -20.4, "centre": "Si3", "centre's_charge": 1.51, "centre's_neighbours": [{"atoms": "Si3–O7", "group": "O(Si), which leaves", "length_ang": 1.622, "bond_order": 0.76, "charge": -1.0, "hydrogen_bonds_accepted": 0}, {"atoms": "Si3–O2", "group": "O(Si)", "length_ang": 1.646, "bond_order": 0.71, "charge": -1.0, "hydrogen_bonds_accepted": 1, "angle_from_the_leaving_atom": 109}, {"atoms": "Si3–Si4", "group": "SiH₃", "length_ang": 2.334, "bond_order": 0.91, "charge": 0.33, "angle_from_the_leaving_atom": 111}, {"atoms": "Si3–O5", "group": "O(Si)", "length_ang": 1.644, "bond_order": 0.71, "charge": -1.0, "hydrogen_bonds_accepted": 1, "angle_from_the_leaving_atom": 107}]}, {"point": "saddle 1", "what": "Between the two ends of its descents, Si3–F9 forms, H25 moves from F9 to O12 and H30 moves from O12 to O10.", "unstable_mode_per_cm": "447i", "that_mode_mostly_changes": ["O12–H30", "O10–H30"], "free_energy_at_25_C_kJ_per_mol": {"ωB97M-V": 57.9, "PBE0-D3(BJ)": 62.3, "r²SCAN-D4": 50.6, "LC-ωPBE-D3(BJ)": 60.6, "ωB97M-V in C-PCM": 71.7}, "energy_without_thermal_terms_by_ωB97M-V_kJ_per_mol": -6.8, "centre": "Si3", "centre's_charge": 1.5, "centre's_neighbours": [{"atoms": "Si3–O7", "group": "O(Si), which leaves", "length_ang": 1.659, "bond_order": 0.7, "charge": -1.0, "hydrogen_bonds_accepted": 0}, {"atoms": "Si3–O2", "group": "O(Si)", "length_ang": 1.683, "bond_order": 0.65, "charge": -0.99, "hydrogen_bonds_accepted": 1, "angle_from_the_leaving_atom": 114}, {"atoms": "Si3–Si4", "group": "SiH₃", "length_ang": 2.336, "bond_order": 0.9, "charge": 0.32, "angle_from_the_leaving_atom": 120}, {"atoms": "Si3–O5", "group": "O(Si)", "length_ang": 1.708, "bond_order": 0.61, "charge": -1.03, "hydrogen_bonds_accepted": 0, "angle_from_the_leaving_atom": 97}, {"atoms": "Si3–F9", "group": "F", "length_ang": 2.011, "bond_order": 0.28, "charge": -0.62, "hydrogen_bonds_accepted": 1, "angle_from_the_leaving_atom": 85}], "other_changing_bonds": [{"atoms": "F9–H25", "length_ang": 1.506, "bond_order": 0.15}, {"atoms": "O10–H30", "length_ang": 1.185, "bond_order": 0.44}, {"atoms": "O12–H30", "length_ang": 1.232, "bond_order": 0.4}]}, {"point": "intermediate 1", "what": "an adduct", "molecules": "Si₅H₁₂O₃F⁻ + H₃O⁺ + 2 H₂O", "free_energy_at_25_C_kJ_per_mol": {"ωB97M-V": 53.8, "PBE0-D3(BJ)": 56.2, "r²SCAN-D4": 46.8, "LC-ωPBE-D3(BJ)": 55.5, "ωB97M-V in C-PCM": 63.3}, "energy_without_thermal_terms_by_ωB97M-V_kJ_per_mol": -15.9, "centre": "Si3", "centre's_charge": 1.53, "centre's_neighbours": [{"atoms": "Si3–O7", "group": "O(Si), which leaves", "length_ang": 1.832, "bond_order": 0.46, "charge": -0.97, "hydrogen_bonds_accepted": 1}, {"atoms": "Si3–O2", "group": "O(Si)", "length_ang": 1.684, "bond_order": 0.66, "charge": -0.99, "hydrogen_bonds_accepted": 1, "angle_from_the_leaving_atom": 90}, {"atoms": "Si3–Si4", "group": "SiH₃", "length_ang": 2.345, "bond_order": 0.88, "charge": 0.29, "angle_from_the_leaving_atom": 88}, {"atoms": "Si3–O5", "group": "O(Si)", "length_ang": 1.669, "bond_order": 0.68, "charge": -1.0, "hydrogen_bonds_accepted": 0, "angle_from_the_leaving_atom": 89}, {"atoms": "Si3–F9", "group": "F", "length_ang": 1.754, "bond_order": 0.45, "charge": -0.64, "hydrogen_bonds_accepted": 0, "angle_from_the_leaving_atom": 180}]}, {"point": "saddle 2", "what": "Between the two ends of its descents, Si3–O7 breaks and H31 moves from O12 to O7.", "unstable_mode_per_cm": "339i", "that_mode_mostly_changes": ["O7–H31", "O12–H31"], "free_energy_at_25_C_kJ_per_mol": {"ωB97M-V": 56.3, "PBE0-D3(BJ)": 58.3, "r²SCAN-D4": 50.3, "LC-ωPBE-D3(BJ)": 56.2, "ωB97M-V in C-PCM": 64.8}, "energy_without_thermal_terms_by_ωB97M-V_kJ_per_mol": -12.7, "centre": "Si3", "centre's_charge": 1.52, "centre's_neighbours": [{"atoms": "Si3–O7", "group": "O(Si), which leaves", "length_ang": 1.887, "bond_order": 0.41, "charge": -0.94, "hydrogen_bonds_accepted": 1}, {"atoms": "Si3–O2", "group": "O(Si)", "length_ang": 1.666, "bond_order": 0.68, "charge": -1.0, "hydrogen_bonds_accepted": 0, "angle_from_the_leaving_atom": 87}, {"atoms": "Si3–Si4", "group": "SiH₃", "length_ang": 2.345, "bond_order": 0.89, "charge": 0.3, "angle_from_the_leaving_atom": 92}, {"atoms": "Si3–O5", "group": "O(Si)", "length_ang": 1.678, "bond_order": 0.67, "charge": -0.99, "hydrogen_bonds_accepted": 1, "angle_from_the_leaving_atom": 90}, {"atoms": "Si3–F9", "group": "F", "length_ang": 1.733, "bond_order": 0.47, "charge": -0.64, "hydrogen_bonds_accepted": 0, "angle_from_the_leaving_atom": 179}], "other_changing_bonds": [{"atoms": "O7–H31", "length_ang": 1.284, "bond_order": 0.34}, {"atoms": "O12–H31", "length_ang": 1.144, "bond_order": 0.49}]}, {"point": "the products' complex", "molecules": "Si₄H₉O₂F + SiH₄O + 3 H₂O", "free_energy_at_25_C_kJ_per_mol": {"ωB97M-V": 28.8, "PBE0-D3(BJ)": 34.9, "r²SCAN-D4": 30.4, "LC-ωPBE-D3(BJ)": 33.3, "ωB97M-V in C-PCM": 33.2}, "energy_without_thermal_terms_by_ωB97M-V_kJ_per_mol": -36.6, "centre": "Si3", "centre's_charge": 1.58, "centre's_neighbours": [{"atoms": "Si3–O7", "group": "OH(Si), which leaves", "length_ang": 3.167, "bond_order": 0, "charge": -0.89, "hydrogen_bonds_accepted": 1}, {"atoms": "Si3–O2", "group": "O(Si)", "length_ang": 1.618, "bond_order": 0.76, "charge": -1.01, "hydrogen_bonds_accepted": 0}, {"atoms": "Si3–Si4", "group": "SiH₃", "length_ang": 2.336, "bond_order": 0.92, "charge": 0.34}, {"atoms": "Si3–O5", "group": "O(Si)", "length_ang": 1.618, "bond_order": 0.75, "charge": -1.01, "hydrogen_bonds_accepted": 0}, {"atoms": "Si3–F9", "group": "F", "length_ang": 1.631, "bond_order": 0.6, "charge": -0.59, "hydrogen_bonds_accepted": 0}]}], "barrier": {"at_25_C_kJ_per_mol": {"ωB97M-V": 57.9, "PBE0-D3(BJ)": 62.3, "r²SCAN-D4": 50.6, "LC-ωPBE-D3(BJ)": 60.6, "ωB97M-V in C-PCM": 71.7}, "range_over_the_methods_kJ_per_mol": 21.1, "that_range_as_percent_of_ωB97M-V's_barrier": 36, "by_ωB97M-V_it_runs": "from the separate reactants to saddle 1", "its_parts_by_ωB97M-V_kJ_per_mol": {"energy_in_a_vacuum": 41.2, "the_continuum": -48.0, "zero_point_energy": 4.0, "thermal_enthalpy": -3.4, "minus_T_times_entropy": 64.1}, "the_same_rise_by_the_structures'_B3LYP-D4_kJ_per_mol": 70.9}, "rates": [{"celsius": 25, "barrier_by_ωB97M-V_kJ_per_mol": 57.9, "log10_of_the_rate_per_second_with_1_mol_per_L_of_etchant": {"ωB97M-V": 2.7, "PBE0-D3(BJ)": 1.9, "r²SCAN-D4": 3.9, "LC-ωPBE-D3(BJ)": 2.2, "ωB97M-V in C-PCM": 0.2}, "log10_of_the_dilute_rate_constant_from_the_separate_reactants_by_ωB97M-V_L_per_mol_s": 2.7}, {"celsius": 80, "barrier_by_ωB97M-V_kJ_per_mol": 69.5, "log10_of_the_rate_per_second_with_1_mol_per_L_of_etchant": {"ωB97M-V": 2.6, "PBE0-D3(BJ)": 1.9, "r²SCAN-D4": 3.7, "LC-ωPBE-D3(BJ)": 2.2, "ωB97M-V in C-PCM": 0.5}}], "net_reaction": {"about": "That bond's reaction with the neutral reagent, between separate molecules in the continuum with no explicit water, each at 1 mol/L but for water, which is pure. Against eight measured equilibria, ωB97M-V's net reactions are 28 kJ/mol (109%) too favourable for the four in which HF replaces a borate's OH, and 6 (47%) off on average for the rest. Against the NBS tables (Wagman et al., J. Phys. Chem. Ref. Data 11, Suppl. 2, 1982), ωB97M-V in SMD hydrates a lone HF 14 kJ/mol (43%) too weakly, and a water 4 kJ/mol (16%) too strongly, which by itself makes the side with HF too high.", "smiles": "F + [SiH3]O[Si]([SiH3])(O[SiH3])O[SiH3] >> F[Si]([SiH3])(O[SiH3])O[SiH3] + O[SiH3]", "free_energy_at_25_C_kJ_per_mol": {"ωB97M-V": -27.3, "PBE0-D3(BJ)": -24.1, "r²SCAN-D4": -29.9, "LC-ωPBE-D3(BJ)": -22.3, "CCSD(T)": -25.4, "ωB97M-V in C-PCM": -24.5}, "energy_without_thermal_terms_by_ωB97M-V_kJ_per_mol": -21.3}, "other_saddles_or_held_points": {"about": "These are the structures' own B3LYP-D4 energies, with no thermal terms, above the reactants' complex. None is on the paths above.", "list": [{"between": ["intermediate 1", "a side reaction's product"], "is_a_saddle": true, "energy_kJ_per_mol": 23.8, "changing_bonds_ang": ["O–Si 1.87", "O–H 1.28", "O–H 1.15"]}]}, "starts_in_the_search": 10401, "series": ["Si(OSiH₃)₂R–OSiH₃, in which what changes is the group R on the centre", "Si(OSiH₃)₂(SiH₃)–OSiH₃ with each etchant"], "structures_ang": {"the separate cluster": ["Si -0.172 -2.527 1.183", "O -0.719 -0.987 0.946", "Si -0.663 0.333 -0.017", "Si -2.732 1.400 -0.045", "O -0.246 -0.140 -1.525", "Si 0.985 -0.308 -2.612", "O 0.492 1.341 0.549", "Si 1.853 1.470 1.474", "H -1.317 -3.462 1.093", "H 0.439 -2.609 2.529", "H 0.837 -2.865 0.150", "H -2.665 2.615 -0.897", "H -3.118 1.797 1.334", "H -3.767 0.484 -0.592", "H 2.266 0.104 -1.988", "H 0.702 0.543 -3.791", "H 1.062 -1.728 -3.026", "H 2.901 2.148 0.678", "H 2.318 0.120 1.874", "H 1.544 2.272 2.681"], "the reactants' complex": ["Si -1.179 -2.811 1.547", "O -0.705 -1.425 0.760", "Si -1.290 -0.134 -0.077", "Si -3.599 -0.250 -0.404", "O -0.494 -0.099 -1.515", "Si 0.122 -1.127 -2.669", "O -0.888 1.225 0.712", "Si -0.091 1.974 1.949", "F 3.805 2.628 1.552", "O 3.004 1.243 -0.269", "O 1.012 2.357 -1.777", "O 2.192 -1.194 0.644", "H -0.940 -2.637 2.997", "H -2.619 -3.040 1.287", "H -0.371 -3.933 1.023", "H -4.044 0.962 -1.138", "H -3.934 -1.456 -1.203", "H -4.298 -0.318 0.904", "H -0.778 -1.115 -3.844", "H 0.213 -2.495 -2.110", "H 1.462 -0.629 -3.045", "H 0.548 3.196 1.414", "H -1.075 2.338 2.995", "H 0.930 1.064 2.516", "H 3.447 2.051 0.800", "H 2.655 0.370 0.043", "H 2.279 1.669 -0.794", "H 0.342 1.650 -1.703", "H 0.607 3.129 -1.352", "H 1.226 -1.298 0.730", "H 2.460 -1.893 0.028"], "saddle 1": ["Si -0.276 -2.300 0.340", "O -0.177 -0.915 -0.560", "Si -0.887 0.607 -0.445", "Si 0.360 2.547 -0.078", "O -1.093 0.805 -2.129", "Si -1.282 -0.242 -3.373", "O -2.495 0.560 -0.037", "Si -3.361 0.645 1.362", "F -0.554 0.407 1.528", "O 3.383 -0.474 1.061", "O 2.438 -0.454 -1.357", "O 1.687 0.174 2.656", "H 0.020 -3.423 -0.582", "H 0.724 -2.309 1.432", "H -1.636 -2.468 0.900", "H 1.717 2.230 0.443", "H -0.308 3.409 0.938", "H 0.545 3.376 -1.302", "H -1.802 0.514 -4.541", "H -2.245 -1.327 -3.047", "H 0.009 -0.868 -3.760", "H -3.210 -0.570 2.197", "H -3.009 1.847 2.155", "H -4.785 0.753 0.956", "H 0.783 0.277 2.209", "H 3.668 -1.380 1.269", "H 3.028 -0.489 0.106", "H 2.808 -1.131 -1.945", "H 1.491 -0.690 -1.245", "H 2.538 -0.154 1.828", "H 1.919 1.045 3.019"], "intermediate 1": ["Si 0.227 2.246 1.926", "O 0.081 0.947 0.908", "Si 0.989 0.496 -0.436", "Si 0.742 1.595 -2.492", "O 1.976 -0.837 -0.246", "Si 3.532 -1.110 0.213", "O -0.359 -0.631 -0.953", "Si -0.191 -2.240 -1.311", "F 2.284 1.573 0.054", "O -2.673 0.252 -0.959", "O -3.624 -0.615 1.193", "O -1.233 -1.068 2.308", "H 1.399 2.114 2.824", "H -1.006 2.262 2.749", "H 0.318 3.512 1.161", "H 0.999 0.640 -3.608", "H 1.628 2.772 -2.707", "H -0.664 2.066 -2.657", "H 3.772 -0.658 1.605", "H 4.491 -0.434 -0.695", "H 3.750 -2.575 0.138", "H 0.121 -3.061 -0.116", "H -1.511 -2.675 -1.836", "H 0.830 -2.472 -2.360", "H -1.661 -0.105 -0.962", "H -3.116 -0.058 -0.055", "H -2.648 1.225 -0.965", "H -2.786 -0.832 1.692", "H -4.083 0.055 1.723", "H -0.865 -1.944 2.113", "H -0.720 -0.441 1.751"], "saddle 2": ["Si 0.612 -2.043 -3.254", "O 0.609 -0.914 -2.057", "Si 0.185 -0.850 -0.447", "Si 1.723 -1.362 1.248", "O -1.385 -0.353 -0.128", "Si -2.327 0.887 -0.690", "O 0.745 0.952 -0.490", "Si 1.571 1.651 -1.756", "F -0.295 -2.515 -0.432", "O -2.037 -1.146 2.473", "O -0.459 0.836 3.439", "O 0.482 2.262 1.538", "H 1.158 -1.383 -4.464", "H 1.472 -3.198 -2.900", "H -0.762 -2.523 -3.540", "H 2.802 -2.198 0.648", "H 1.103 -2.171 2.333", "H 2.380 -0.186 1.878", "H -3.737 0.468 -0.516", "H -2.053 1.136 -2.125", "H -2.093 2.130 0.081", "H 2.818 0.917 -2.071", "H 0.736 1.790 -2.969", "H 1.934 3.011 -1.279", "H -2.981 -1.019 2.651", "H -1.929 -0.973 1.513", "H -1.047 0.098 3.125", "H 0.250 0.410 3.945", "H 0.097 1.677 2.296", "H -0.169 2.965 1.365", "H 0.599 1.643 0.583"], "the products' complex": ["Si 3.049 -1.134 -0.328", "O 2.366 0.171 0.412", "Si 1.413 1.476 0.488", "Si 0.308 1.717 2.532", "O 0.422 1.556 -0.789", "Si -0.211 2.206 -2.163", "O -0.521 -0.988 0.949", "Si -0.258 -2.132 2.117", "F 2.422 2.747 0.330", "O -0.123 -1.557 -1.598", "O -2.844 0.331 0.285", "O -2.648 -0.755 -2.230", "H 3.060 -0.941 -1.796", "H 2.291 -2.356 0.020", "H 4.438 -1.257 0.172", "H -1.151 1.848 2.307", "H 0.796 2.943 3.216", "H 0.576 0.553 3.411", "H -1.655 2.453 -1.952", "H -0.019 1.255 -3.280", "H 0.477 3.484 -2.468", "H -0.534 -3.488 1.578", "H 1.139 -2.090 2.612", "H -1.180 -1.832 3.237", "H -0.036 -2.508 -1.760", "H -0.316 -1.230 -0.004", "H -1.018 -1.310 -1.947", "H -2.674 1.285 0.321", "H -2.019 -0.085 0.628", "H -2.797 -0.277 -1.376", "H -2.755 -0.086 -2.923"]}, "run_times": ["search by a learned potential (OrbMol-v2) plus a model of solvation (31 atoms): 1,173 s on 32 vCPUs (AMD EPYC).", "convergence of saddles, with the descents to their ends, by B3LYP-D4 in C-PCM water, in PySCF, 3 runs (31 atoms): 727 to 1,205 s each on 16 vCPUs (AMD EPYC).", "relaxation of the lowest candidates by B3LYP-D4 in C-PCM water, in PySCF, 4 runs (31 atoms): 557 to 1,558 s each on 16 vCPUs (AMD EPYC).", "vibrations by B3LYP-D4 in C-PCM water, in PySCF, 5 runs (31 atoms): 813 to 1,144 s each on 32 vCPUs (AMD EPYC, Intel Xeon).", "search by a learned potential (OrbMol-v2) plus a model of solvation, 3 runs (11 to 20 atoms): 107 to 238 s each on 16 vCPUs (AMD EPYC, Intel Xeon).", "relaxation of the lowest candidates by B3LYP-D4 in C-PCM water, in PySCF, 2 runs (16 to 20 atoms): 257 to 324 s each on 8 vCPUs (AMD EPYC).", "vibrations by B3LYP-D4 in C-PCM water, in PySCF, 2 runs (16 to 20 atoms): 166 to 345 s each on 16 vCPUs (AMD EPYC).", "relaxation of the lowest candidates by B3LYP-D4 in C-PCM water, in PySCF, 3 runs (2 to 11 atoms): 12 to 117 s each on 4 vCPUs (AMD EPYC).", "vibrations by B3LYP-D4 in C-PCM water, in PySCF, 3 runs (2 to 11 atoms): 7 to 113 s each on 4 vCPUs (AMD EPYC).", "search by a learned potential (OrbMol-v2) plus a model of solvation, 2 runs (2 to 6 atoms): 11 to 18 s each on 4 vCPUs (AMD EPYC).", "def2-TZVPD single points in PySCF, in four functionals in SMD water, and in ωB97M-V also in C-PCM and a vacuum, 5 runs (31 atoms): 617 to 956 s each on 8 vCPUs (AMD EPYC, Intel Xeon).", "def2-TZVPD single points in PySCF, in four functionals in SMD water, and in ωB97M-V also in C-PCM and a vacuum, 5 runs (2 to 20 atoms): 11 to 338 s each on 4 vCPUs (AMD EPYC)."]}